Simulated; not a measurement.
{"formula": "BaMoO3", "space_group": "C222_1", "property": "magnetic ground state among collinear orders", "method": {"name": "r²SCAN+U (U = 2.7 eV on Mo)", "program": "dft", "known_error": "On oxides and halides with a U in our tests, it told rightly whether a magnet has a net moment or is an antiferromagnet in 158 of 184, missed measured ordered moments by 0.3 μB on average, and gave an order to 10 of 11 that really have none. Its competing phases and elements may have used one too. Put on one zero, their energies agreed within 0.13 meV per atom in nine of ten, but about one magnetic run in fifty ended in another state."}, "notes": ["The moments are spins alone, and a site's is that within a sphere whose radius is about 0.4 of its atom's shortest bond. That holds only a third to three quarters of a 4d or 5d ion's spin.", "The gap in r²SCAN+U may be too narrow, but a U on Mo or W can also open a gap in a crystal that is really a metal.", "With a U, an order of the d orbitals can distort a crystal far more than it really does."], "caution": "Some of these results are doubtful; see the notes after them.", "structure": {"cell": {"a": 5.899, "b": 10.099, "c": 9.685}, "sites": [["Ba", "4a", 0.0025, 0, 0], ["Ba", "4b", 0, 0.6729, 0.25], ["Mo", "8c", 0.0001, 0.3361, 0.3862], ["O", "4a", 0.5036, 0, 0], ["O", "4b", 0, 0.182, 0.25], ["O", "8c", 0.2337, 0.4132, 0.2568], ["O", "8c", 0.247, 0.2509, 0.0056]], "relaxed_in": "r²SCAN+U (U = 2.7 eV on Mo)", "starting_structure": "a calculated one from the Open Quantum Materials Database"}, "values": {"magnetic_order": "antiferromagnetic", "kind_of_order_is_decided_in_this_method": true, "net_moment_μB_per_formula_unit": 0.0, "site_moments_μB": {"Mo": [0.97, -0.97]}, "list_of_orders": [{"order": "spins opposed in all of the Mo–Mo pairs at 2.45 Å and 1/3 at 4.08 Å", "energy_meV_per_magnetic_atom": -72}, {"order": "spins opposed in all of the Mo–Mo pairs at 2.45 Å and none at 4.08 Å", "energy_meV_per_magnetic_atom": -68}, {"order": "the ground state's order (spins opposed in all of the Mo–Mo pairs at 2.45 Å and 2/3 at 4.08 Å)", "energy_meV_per_magnetic_atom": -68}, {"order": "spins opposed in all of the Mo–Mo pairs at 2.45 Å and all at 4.08 Å", "energy_meV_per_magnetic_atom": -58}, {"order": "parallel spins (0.6 μB on Mo)", "energy_meV_per_magnetic_atom": 0}]}, "ground_state": {"method": "r²SCAN+U", "program": "dft", "energy_above_hull_meV_per_atom": 73}, "notes_on_the_results": {"notes": ["By their coarse meshes of k-points, the list's energies can be several meV off.", "The crystal's relaxation began in space group P6_3/mmc with 20 atoms in the primitive cell, and didn't keep that symmetry.", "The crystal lies 73 meV per atom above another structure of this formula, one built by analogy with a form of SrMoO₃, in space group P4/mmm.", "Another structure of this formula, one from the Materials Project in space group P4/mmm, lies 54 meV per atom below the crystal.", "Spins are opposed in all of the Mo–Mo pairs at 2.64 Å. The spins form (101) layers 1.1 to 1.4 Å apart, two up and two down. In the usual hexagonal axes of the undistorted crystal, they are (112) layers. The pairs that O bridges at over 140° are Mo–O–Mo at 3.98 Å (179°), all parallel; and Mo–O–Mo at 4.07 Å (178°), all opposed.", "This is the lowest state found from 16 collinear starts. The list's distances and energies, per Mo, are from rougher runs with fewer k-points, on the structure to which parallel spins first relaxed. With the two compared states relaxed and with the full k-points, this state lies 107 meV per Mo below parallel spins. The order that is lowest in the list was relaxed too, and ended clearly higher. The list leaves out further states, from −29 up.", "Parallel spins gain 6.1 meV per Mo by a distortion that changes the crystal's symmetry, to which an opposed order led, and the comparison allows for that.", "The electrons with a U may settle in several states, and this is the lowest that a search found in this cell. The orbitals with a U have less symmetry than the starting structure, and the atoms were free to follow. A run that starts from free atoms' orbitals, with high parallel spins, ends instead in a metal. Before DFT's relaxation, which may have begun from a structure that a learned potential had relaxed, that lies 13 meV per atom above the lowest state that a search of the orbitals finds.", "A U works against bonds between atoms of Mo or W, and favours moments in their place: in our tests with r²SCAN, it removed the pairs of MoO₂'s measured structure, and took the real La₂Mo₂O₇ from 9 to 67 meV per atom above the hull. This crystal has such bonds, so its energy above the hull is probably too high. Here such atoms have moments and lie near enough to bond, so those moments, the structure and any gap may be false."]}}